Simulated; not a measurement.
{"material": "Au(111) on SiO₂(100) (rutile structure)", "family": "metal films on oxides and halides", "design": {"metal": "Au(111)", "substrate": "r-SiO2(100)"}, "interface": "Au(111) on SiO₂(100) (rutile structure)", "metal_structure": "fcc", "model": "A clean film on a clean face, at 0 K. It is strained to a common cell with at least six of its atoms to a layer, and never to a smaller one or a multiple of that, even where the two lattices match, so it usually meets the face at many different sites. The work of adhesion is the work to part them, or twice the metal's surface energy if that is less. The contact angle follows from it by the Young–Dupré equation.", "method": "r²SCAN+rVV10 with PAW at 450 eV, in the DFT code. The learned potential PET-MAD searched for the face's reconstruction and the film's placing, and DFT relaxed the lowest that it found, with the ceramic's lower half held and the film's outer layers rigid. There is no dipole correction. Each material's crystal and surface energy, and an insulator's band edges, were calculated once beforehand, and aren't among this design's timed runs.", "check_against_measurements": {"summary": "The work of adhesion was compared with published wetting, mostly read at second hand (Harding 1970, Ogino 1973, Li 1992, Gladkikh 2015, and others). Nearly all is of liquid drops, whose works were divided by 0.78, the median ratio of the liquids' measured tensions to the calculated surface energies. On 46 pairs, changes were 0.73 J/m² off, against 0.84 for predicting none, but changes of substrate alone were no better than predicting none, and Fe, Co and Ni on silica came out about 1 J/m² too low. So the least change is supported only for a change of metal. A single contact angle, fitted to all pairs, does better, at 0.60. Pairs that reacted in the laboratory were left out, though some are allowed here, such as Ti on MgO. The angle was not scored, and the height and the barrier are unchecked. Three pairs that were found later, on Y₂O₃ and BaTiO₃, were missed by 0.4 to 0.6 J/m², and leave those figures nearly as they are. Only 16 of the listed crystals were compared, so the rest are unchecked, as are films of Sb, Bi and compounds.", "properties": {"work of adhesion": {"bar": "missed, with an error in a change of 0.73 J/m² where at most 0.45 was allowed, and 73% of signs right where 80% were needed", "least_change_taken_as_resolved": "0.8 J/m²"}}, "failed": {"a work of adhesion's change between two substrates": "an error in a change of 0.68 J/m², against a bar of 0.45 and 0.60 for predicting no change"}}, "work_of_adhesion_J_per_m2": 0.37, "work_to_part_J_per_m2": 0.37, "work_to_part_before_sides_relax_J_per_m2": 0.37, "work_to_part_by_PET_MAD_J_per_m2": 0.12, "given_back_as_sides_relax_J_per_m2": {"film": 0.0, "ceramic": 0.0}, "contact_angle_degrees": 134, "metal_surface_energy_J_per_m2": 1.22, "ceramic_surface_energy_mean_of_both_faces_J_per_m2": 1.63, "in_the_top_angstrom_of_a_cell_of_the_bare_face": "1 O and 1 Si", "area_angstrom2": 89.1, "film_principal_strains": [0.0265, -0.0062], "angle_as_laid_between_film_shortest_in_plane_bond_and_face_shortest_repeat_degrees": 13.5, "k_mesh": [3, 3, 1], "electron_barrier_with_HSE06_edges_eV": 2.9, "ceramic_HSE06_gap_on_its_mesh_eV": 7.74, "barrier_range_over_the_middle_atoms_eV": 0.04, "barrier_definition": "The bulk's HSE06 conduction edge, lined up on the electrostatic potential at the slab's middle atoms, less the slab's r²SCAN+rVV10 Fermi level. The range is the span of those atoms' line-ups. That span is between single sites of a thin, relaxed slab, and isn't the mean's error. In 173 test designs the innermost atoms alone moved the mean by at most about 0.25 eV.", "bulk_HSE06_and_r2SCAN_edges_seconds_on_16_CPUs": 4, "crystals": ["SiO₂ is indexed in P42/mnm, with a = 4.175 Å, c = 2.668 Å, as DFT relaxed it. It started from the Crystallography Open Database's entry 9005796, which PET-MAD relaxed first."], "structure_relaxed_by_PET_MAD": {"cell_angstrom": [[-8.351, 2.668, 0.0], [0.0, -10.672, 0.0], [0.0, 0.0, 29.262]], "elements": ["O", "O", "O", "O", "O", "O", "O", "O", "Si", "Si", "Si", "Si", "Si", "Si", "Si", "Si", "O", "O", "O", "O", "O", "O", "O", "O", "O", "O", "O", "O", "O", "O", "O", "O", "Si", "Si", "Si", "Si", "Si", "Si", "Si", "Si", "O", "O", "O", "O", "O", "O", "O", "O", "O", "O", "O", "O", "O", "O", "O", "O", "Si", "Si", "Si", "Si", "Si", "Si", "Si", "Si", "O", "O", "O", "O", "O", "O", "O", "O", "O", "O", "O", "O", "O", "O", "O", "O", "Si", "Si", "Si", "Si", "Si", "Si", "Si", "Si", "O", "O", "O", "O", "O", "O", "O", "O", "Au", "Au", "Au", "Au", "Au", "Au", "Au", "Au", "Au", "Au", "Au", "Au", "Au", "Au", "Au", "Au", "Au", "Au", "Au", "Au", "Au", "Au", "Au", "Au", "Au", "Au", "Au", "Au", "Au", "Au", "Au", "Au", "Au", "Au", "Au", "Au", "Au", "Au", "Au", "Au", "Au", "Au", "Au", "Au", "Au", "Au", "Au", "Au"], "positions_angstrom": [[-3.599, -6.671, 5.5], [-7.774, -6.671, 5.5], [-3.599, -4.003, 5.5], [-7.774, -4.003, 5.5], [-3.599, -1.336, 5.5], [-7.774, -1.336, 5.5], [-3.599, -9.339, 5.5], [-7.774, 1.332, 5.5], [-8.251, -5.337, 6.406], [-4.075, -8.005, 6.406], [-8.251, -2.669, 6.406], [-4.075, -5.337, 6.406], [-8.251, -0.002, 6.406], [-4.075, -2.669, 6.406], [-8.251, -8.005, 6.406], [-4.075, -0.002, 6.406], [-0.924, -6.67, 7.15], [-5.099, -6.67, 7.15], [-0.924, -4.002, 7.15], [-5.099, -4.002, 7.15], [-0.924, -1.334, 7.15], [-5.099, -1.334, 7.15], [-0.924, -9.338, 7.15], [-5.099, 1.333, 7.15], [-2.939, -8.004, 7.694], [-7.115, -8.004, 7.694], [-2.939, -5.336, 7.694], [-7.115, -5.336, 7.694], [-2.939, -2.668, 7.694], [-7.115, -2.668, 7.694], [-2.939, -0.001, 7.694], [-7.115, -0.001, 7.694], [-2.08, -6.67, 8.477], [-6.256, -6.67, 8.477], [-2.08, -4.002, 8.477], [-6.256, -4.002, 8.477], [-2.08, -1.334, 8.477], [-6.256, -1.334, 8.477], [-2.08, -9.338, 8.477], [-6.256, 1.334, 8.477], [-1.277, -8.004, 9.29], [-5.452, -8.004, 9.29], [-1.277, -5.336, 9.29], [-5.452, -5.336, 9.29], [-1.277, -2.668, 9.29], [-5.452, -2.668, 9.29], [-1.277, -0.0, 9.29], [-5.452, -0.0, 9.29], [-3.362, -6.67, 9.791], [-7.538, -6.67, 9.791], [-3.362, -4.002, 9.79], [-7.538, -4.002, 9.791], [-3.362, -1.334, 9.79], [-7.538, -1.334, 9.791], [-3.362, -9.338, 9.791], [-7.538, 1.333, 9.792], [-8.357, -5.337, 10.575], [-4.182, -8.004, 10.575], [-8.356, -2.669, 10.574], [-4.181, -5.336, 10.574], [-8.356, -0.001, 10.576], [-4.181, -2.667, 10.574], [-8.357, -8.005, 10.576], [-4.181, 0.0, 10.574], [-0.87, -6.671, 11.375], [-5.044, -6.669, 11.374], [-0.869, -4.003, 11.375], [-5.043, -4.001, 11.372], [-0.869, -1.334, 11.376], [-5.044, -1.333, 11.372], [-0.869, -9.338, 11.376], [-5.044, 1.335, 11.374], [-3.029, -8.004, 11.933], [-7.205, -8.003, 11.934], [-3.029, -5.336, 11.932], [-7.204, -5.335, 11.931], [-3.029, -2.668, 11.932], [-7.204, -2.668, 11.932], [-3.028, 0.001, 11.932], [-7.205, -0.0, 11.934], [-2.01, -6.672, 12.648], [-6.186, -6.666, 12.646], [-2.011, -4.005, 12.646], [-6.184, -3.998, 12.643], [-2.012, -1.336, 12.648], [-6.183, -1.331, 12.645], [-2.012, -9.339, 12.647], [-6.184, 1.337, 12.649], [-1.524, -8.007, 13.581], [-5.696, -7.999, 13.578], [-1.524, -5.339, 13.58], [-5.697, -5.332, 13.575], [-1.526, -2.672, 13.579], [-5.693, -2.666, 13.572], [-1.528, -0.003, 13.582], [-5.693, 0.003, 13.576], [-9.238, -11.062, 16.594], [-12.017, -10.176, 16.62], [-11.323, -13.064, 16.617], [-10.629, -15.954, 16.601], [-9.933, -8.17, 16.579], [-14.805, -9.287, 16.622], [-14.109, -12.178, 16.611], [-13.409, -15.071, 16.606], [-12.712, -7.288, 16.609], [-8.539, -13.957, 16.617], [-16.191, -14.179, 16.62], [-15.5, -6.398, 16.619], [-8.81, -9.423, 19.005], [-11.582, -8.538, 19.011], [-10.888, -11.432, 19.018], [-10.194, -14.327, 19.018], [-9.5, -17.215, 19.009], [-14.368, -7.651, 19.022], [-13.673, -10.542, 19.02], [-12.978, -13.432, 19.014], [-12.28, -16.321, 19.01], [-16.464, -9.643, 19.012], [-15.763, -12.54, 19.02], [-15.065, -15.434, 19.021], [-8.364, -7.797, 21.395], [-11.147, -6.908, 21.395], [-10.451, -9.798, 21.395], [-9.756, -12.688, 21.395], [-9.06, -15.578, 21.395], [-13.931, -6.018, 21.395], [-13.235, -8.909, 21.395], [-12.539, -11.799, 21.395], [-11.843, -14.689, 21.395], [-16.019, -8.019, 21.395], [-15.323, -10.91, 21.395], [-14.627, -13.8, 21.395], [-9.292, -11.058, 23.762], [-12.075, -10.168, 23.762], [-11.379, -13.059, 23.762], [-10.683, -15.949, 23.762], [-9.987, -8.168, 23.762], [-14.859, -9.279, 23.762], [-14.163, -12.169, 23.762], [-13.467, -15.06, 23.762], [-12.771, -7.278, 23.762], [-8.596, -13.948, 23.762], [-16.251, -14.17, 23.762], [-15.555, -6.389, 23.762]]}, "structure_relaxed_by_DFT": {"cell_angstrom": [[-8.351, 2.668, 0.0], [0.0, -10.672, 0.0], [0.0, 0.0, 29.262]], "elements": ["O", "O", "O", "O", "O", "O", "O", "O", "Si", "Si", "Si", "Si", "Si", "Si", "Si", "Si", "O", "O", "O", "O", "O", "O", "O", "O", "O", "O", "O", "O", "O", "O", "O", "O", "Si", "Si", "Si", "Si", "Si", "Si", "Si", "Si", "O", "O", "O", "O", "O", "O", "O", "O", "O", "O", "O", "O", "O", "O", "O", "O", "Si", "Si", "Si", "Si", "Si", "Si", "Si", "Si", "O", "O", "O", "O", "O", "O", "O", "O", "O", "O", "O", "O", "O", "O", "O", "O", "Si", "Si", "Si", "Si", "Si", "Si", "Si", "Si", "O", "O", "O", "O", "O", "O", "O", "O", "Au", "Au", "Au", "Au", "Au", "Au", "Au", "Au", "Au", "Au", "Au", "Au", "Au", "Au", "Au", "Au", "Au", "Au", "Au", "Au", "Au", "Au", "Au", "Au", "Au", "Au", "Au", "Au", "Au", "Au", "Au", "Au", "Au", "Au", "Au", "Au", "Au", "Au", "Au", "Au", "Au", "Au", "Au", "Au", "Au", "Au", "Au", "Au"], "positions_angstrom": [[-3.599, -6.671, 5.5], [-7.774, -6.671, 5.5], [-3.599, -4.003, 5.5], [-7.774, -4.003, 5.5], [-3.599, -1.336, 5.5], [-7.774, -1.336, 5.5], [-3.599, -9.339, 5.5], [-7.774, 1.332, 5.5], [-8.251, -5.337, 6.406], [-4.075, -8.005, 6.406], [-8.251, -2.669, 6.406], [-4.075, -5.337, 6.406], [-8.251, -0.002, 6.406], [-4.075, -2.669, 6.406], [-8.251, -8.005, 6.406], [-4.075, -0.002, 6.406], [-0.924, -6.67, 7.15], [-5.099, -6.67, 7.15], [-0.924, -4.002, 7.15], [-5.099, -4.002, 7.15], [-0.924, -1.334, 7.15], [-5.099, -1.334, 7.15], [-0.924, -9.338, 7.15], [-5.099, 1.333, 7.15], [-2.939, -8.004, 7.694], [-7.115, -8.004, 7.694], [-2.939, -5.336, 7.694], [-7.115, -5.336, 7.694], [-2.939, -2.668, 7.694], [-7.115, -2.668, 7.694], [-2.939, -0.001, 7.694], [-7.115, -0.001, 7.694], [-2.08, -6.67, 8.477], [-6.256, -6.67, 8.477], [-2.08, -4.002, 8.477], [-6.256, -4.002, 8.477], [-2.08, -1.334, 8.477], [-6.256, -1.334, 8.477], [-2.08, -9.338, 8.477], [-6.256, 1.334, 8.477], [-1.277, -8.004, 9.29], [-5.452, -8.004, 9.29], [-1.277, -5.336, 9.29], [-5.452, -5.336, 9.29], [-1.277, -2.668, 9.29], [-5.452, -2.668, 9.29], [-1.277, 0.0, 9.29], [-5.452, 0.0, 9.29], [-3.361, -6.67, 9.777], [-7.536, -6.67, 9.778], [-3.36, -4.002, 9.777], [-7.536, -4.002, 9.777], [-3.36, -1.334, 9.777], [-7.536, -1.334, 9.777], [-3.361, -9.338, 9.777], [-7.536, 1.334, 9.778], [-8.347, -5.336, 10.583], [-4.172, -8.004, 10.582], [-8.347, -2.668, 10.583], [-4.172, -5.336, 10.582], [-8.347, -0.0, 10.583], [-4.172, -2.668, 10.582], [-8.347, -8.004, 10.584], [-4.172, 0.0, 10.582], [-0.862, -6.671, 11.359], [-5.037, -6.669, 11.358], [-0.861, -4.003, 11.359], [-5.036, -4.001, 11.358], [-0.861, -1.334, 11.36], [-5.036, -1.334, 11.358], [-0.862, -9.338, 11.36], [-5.037, 1.334, 11.358], [-3.021, -8.004, 11.919], [-7.196, -8.003, 11.921], [-3.021, -5.336, 11.919], [-7.196, -5.335, 11.919], [-3.02, -2.668, 11.92], [-7.196, -2.668, 11.919], [-3.02, -0.0, 11.92], [-7.196, -0.0, 11.921], [-1.995, -6.672, 12.655], [-6.168, -6.668, 12.655], [-1.994, -4.005, 12.655], [-6.168, -4.0, 12.653], [-1.994, -1.337, 12.656], [-6.167, -1.333, 12.655], [-1.996, -9.34, 12.655], [-6.167, 1.335, 12.657], [-1.505, -8.006, 13.557], [-5.673, -8.001, 13.554], [-1.501, -5.339, 13.554], [-5.674, -5.333, 13.552], [-1.5, -2.672, 13.556], [-5.674, -2.667, 13.552], [-1.504, -0.003, 13.558], [-5.672, 0.002, 13.553], [-9.243, -11.078, 16.591], [-12.031, -10.186, 16.591], [-11.339, -13.072, 16.594], [-10.643, -15.961, 16.596], [-9.943, -8.183, 16.596], [-14.822, -9.291, 16.604], [-14.118, -12.189, 16.605], [-13.416, -15.086, 16.595], [-12.72, -7.303, 16.59], [-8.542, -13.971, 16.591], [-16.2, -14.19, 16.592], [-15.514, -6.404, 16.595], [-8.81, -9.437, 18.946], [-11.59, -8.551, 18.946], [-10.894, -11.44, 18.946], [-10.197, -14.33, 18.945], [-9.502, -17.22, 18.945], [-14.372, -7.658, 18.95], [-13.678, -10.549, 18.95], [-12.982, -13.442, 18.949], [-12.286, -16.333, 18.947], [-16.466, -9.659, 18.948], [-15.767, -12.552, 18.95], [-15.068, -15.443, 18.95], [-8.363, -7.792, 21.276], [-11.146, -6.903, 21.276], [-10.451, -9.793, 21.276], [-9.755, -12.683, 21.276], [-9.059, -15.574, 21.276], [-13.93, -6.014, 21.276], [-13.234, -8.904, 21.276], [-12.538, -11.794, 21.276], [-11.842, -14.684, 21.276], [-16.018, -8.015, 21.276], [-15.322, -10.905, 21.276], [-14.626, -13.795, 21.276], [-9.291, -11.053, 23.643], [-12.074, -10.164, 23.643], [-11.378, -13.054, 23.643], [-10.682, -15.944, 23.643], [-9.987, -8.163, 23.643], [-14.858, -9.274, 23.643], [-14.162, -12.165, 23.643], [-13.466, -15.055, 23.643], [-12.77, -7.274, 23.643], [-8.595, -13.943, 23.643], [-16.25, -14.166, 23.643], [-15.554, -6.384, 23.643]]}, "run_times": ["search of a film's placings with PET-MAD (144 atoms): 45 s on 16 vCPUs (Intel Xeon).", "r²SCAN+rVV10 relaxation of a slab, 5 runs (48 to 144 atoms): 49 to 302 s each on 16 vCPUs (AMD EPYC).", "r²SCAN+rVV10 levels of a slab (144 atoms): 164 s on 16 vCPUs (AMD EPYC)."]}